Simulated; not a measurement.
{"material": "amorphous Ti₆₄Hf₁₄Nb₁₃Si₉ oxide", "nominal_atomic_percent": {"Hf": 4.57, "Nb": 4.24, "O": 67.37, "Si": 2.94, "Ti": 20.88}, "how_its_cells_were_made": "The learned potential PET-MAD-S 1.6 cooled 6 melts of about 100 atoms (starting temperature 3000 to 3300 K) at 66 to 74 K/ps, with its pressure corrected to DFT's, to 45% of their starting temperature, and then to 300 K in a few ps. VASP, in r²SCAN+rVV10 without spin, then relaxed each glass's atoms and volume at 0 K. Springs kept the hot anions from pairing. So fast a quench leaves more disorder than a real glass has, and the composition may really crystallise or unmix.", "cell": "Number 4 of 6. One cell's values scatter about the glass's.", "atoms_in_the_cell": {"Hf": 5, "Nb": 4, "O": 68, "Si": 3, "Ti": 21}, "structure": {"method": "A learned potential's quench, last relaxed in r²SCAN+rVV10 by our DFT code.", "cubic_cell_side_angstrom": 10.578, "positions_angstrom": {"Hf": [[0.99, 6.08, 10.33], [3.3, 4.77, 4.75], [9.22, 10.17, 6.99], [4.29, 1.02, 5.22], [6.11, 8.19, 8.39]], "Nb": [[6.44, 0.82, 8.31], [0.47, 9.64, 9.99], [4.14, 7.09, 0.7], [9.88, 2.34, 8.77]], "O": [[0.43, 10.32, 5.83], [3.45, 9.75, 5.82], [7.07, 7.01, 7.03], [2.66, 6.83, 4.12], [10.26, 8.64, 8.31], [4.84, 8.24, 4.35], [4.54, 8.43, 10.05], [1.81, 3.64, 5.75], [9.37, 8.97, 3.47], [10.12, 2.32, 6.72], [2.83, 2.21, 1.59], [5.88, 0.18, 4.07], [9.35, 8.22, 6.1], [7.91, 0.33, 1.87], [2.45, 6.22, 1.51], [5.77, 2.49, 1.8], [4.88, 10.1, 8.36], [0.97, 8.03, 0.23], [3.05, 6.32, 9.85], [4.4, 3.02, 5.06], [1.07, 3.03, 8.8], [5.17, 5.42, 5.37], [4.25, 3.99, 0.32], [9.98, 5.84, 6.52], [9.4, 9.77, 0.15], [8.78, 0.37, 4.95], [9.4, 2.0, 0.07], [3.74, 4.1, 8.16], [6.3, 3.81, 7.48], [4.14, 4.67, 2.79], [1.8, 4.04, 3.32], [7.29, 9.61, 7.45], [8.5, 6.5, 3.96], [10.46, 0.77, 2.24], [8.27, 1.25, 8.04], [1.36, 9.44, 3.22], [5.81, 2.17, 9.56], [10.07, 3.73, 4.48], [2.21, 9.58, 8.67], [8.46, 7.58, 1.5], [4.43, 0.21, 0.74], [9.58, 6.01, 9.95], [4.33, 7.67, 7.34], [1.19, 4.26, 0.55], [0.18, 6.89, 2.68], [1.28, 1.56, 4.02], [8.77, 5.04, 1.78], [3.32, 1.55, 9.38], [2.89, 5.99, 6.33], [1.77, 10.56, 0.52], [3.53, 0.31, 3.32], [7.06, 2.44, 4.84], [0.06, 0.45, 8.44], [6.68, 4.48, 3.37], [6.2, 8.95, 1.88], [7.96, 4.67, 5.62], [5.63, 1.21, 6.69], [6.82, 10.19, 9.91], [3.51, 8.42, 1.96], [9.02, 3.91, 8.27], [1.3, 6.25, 8.32], [2.73, 1.29, 6.73], [1.71, 8.21, 6.33], [8.57, 2.5, 2.67], [7.29, 7.65, 9.97], [5.67, 6.28, 1.3], [5.31, 6.01, 8.86], [6.92, 4.58, 10.46]], "Si": [[9.27, 7.47, 2.89], [1.01, 3.11, 4.44], [9.11, 1.41, 1.56]], "Ti": [[5.68, 4.21, 9.12], [8.5, 4.37, 3.35], [3.68, 10.19, 9.71], [4.6, 2.01, 0.54], [5.67, 4.39, 1.86], [2.66, 2.6, 8.06], [7.49, 1.12, 3.83], [2.02, 0.68, 2.3], [9.5, 3.99, 6.44], [3.54, 6.03, 8.06], [4.92, 9.44, 2.99], [8.35, 6.7, 5.88], [0.35, 7.34, 7.19], [10.44, 10.33, 3.98], [1.96, 10.1, 6.86], [1.86, 7.62, 2.74], [6.12, 3.96, 5.64], [7.57, 9.26, 0.65], [3.58, 7.8, 5.63], [8.08, 6.09, 0.25], [2.61, 4.1, 1.57]]}}, "density": {"method": "The volume that VASP's r²SCAN+rVV10 gave after the learned potential's quench.", "known_error": "It was 4% from the measured density (root mean square) in 45 oxide glasses and dense films.", "g_per_cm3": 4.83}, "thermal_conductivity": {"method": "Calculated by the harmonic theory of Allen and Feldman, in r²SCAN+rVV10 without spin, by our plane-wave PAW DFT code. That relaxed the cell's atoms again at its volume, to 0.003 eV/Å, and found its force constants by perturbation theory, at 500 eV and Γ. They were interpolated to 4×4×4 wavevectors, with the long-ranged forces of the Born charges. A mode's diffusivity sums its couplings to the others by the heat flux, and we gave that sum's delta function a Gaussian's standard deviation of 1.2 meV, which is four spacings of the lower half of the modes. The modes have Bose–Einstein statistics, and the structure is frozen at every temperature. Anharmonicity, the long free paths of sound waves, any electrons' heat and a film's interfaces are left out.", "known_error": "It usually reads low, and it failed its check on films. For about 55 bulk oxide glasses at room temperature, it gave a median 0.8 of the measured value, and 0.65 to 1.1 for eight in ten. About a quarter of those were measured as diffusivities, which we multiplied by our own heat capacities. For 19 oxide and nitride films the median was 0.8 too, but that range was 0.5 to 1.6, and it predicted the changes between one laboratory's films no better than assuming none. In–Zn and In–Ga–Zn oxides read 0.45 to 0.75, and no oxide of Hf or Zr could be checked. Other temperatures are nearly unchecked, and the cold values can be much lower still, as Si₃N₄'s was at 100 K.", "at_300_k_w_per_m_k": 1.01, "along_x_y_and_z_at_300_k_w_per_m_k": [1.0, 1.01, 1.02], "by_temperature_w_per_m_k": {"100 K": 0.453, "150 K": 0.662, "200 K": 0.816, "250 K": 0.929, "300 K": 1.01, "400 K": 1.12, "500 K": 1.18, "600 K": 1.22}}, "dielectric_response": {"method": "Perturbation theory in r²SCAN+rVV10 by our DFT code, on a shifted 2×2×2 mesh, with the ions' part from the harmonic modes at Γ. One soft mode can dominate that part in a cell.", "known_error": "These weren't themselves checked against measurements. In 356 oxide cells both constants were a median 2% above those of a method in VASP, whose static constant erred by about 25% against measured oxides. That one was 1.6 to 1.8 times too high for five of nine films with much La or Zr, and only 0.4 to 0.6 of the four highest measured constants, those of Nb₂O₅, SrTa₂O₆, LaLuO₃ and a bismuth borate.", "electronic_dielectric_constant": 5.02, "static_dielectric_constant": 24.3, "mean_born_charges_e": {"Hf": 5.52, "Nb": 6.35, "O": -2.56, "Si": 4.02, "Ti": 5.19}}, "run_times": ["r²SCAN+rVV10 relaxation, perturbation theory with a field and Allen–Feldman sums in our DFT code (101 atoms): 674 s on 16 vCPUs (AMD EPYC)."]}